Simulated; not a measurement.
{"formula": "NiPt2Au", "space_group": "R-3m", "property": "plasma frequency and Fermi velocity", "method": {"name": "r²SCAN", "program": "The DFT code and BoltzTraP2 26.3.1", "known_error": "In our tests on 28 metals, its plasma frequencies missed the measured ones by 13% in the median and were mostly too high, most of all in the magnets Fe and FeSn, at 1.7 and 2.6 times the measured."}, "notes": ["BoltzTraP2 interpolated the bands from 338 irreducible k-points. The sums over the Fermi surface are at 300 K, without spin–orbit coupling. The plasma frequency is Drude's, unscreened. All electrons are taken to have one mean free path λ, which isn't calculated. Correlations that make electrons heavier are left out.", "These are the figures of the magnetic order that is given, and can change much with that order.", "The remaining notes are on the crystal's structure and ground state.", "r²SCAN can give a metal moments that are too large, or that the real one lacks, and can choose the wrong order."], "values": {"plasma_frequency_eV": 6.94, "rms_fermi_velocity_1e5_m_per_s": 7.29, "resistivity_times_mean_free_path_1e-16_ohm_m2": 7.9, "lowest_plasma_frequency_eV": 5.21, "highest_plasma_frequency_eV": 7.66, "resistivity_times_mean_free_path_along_best_axis_1e-16_ohm_m2": 6.35, "resistivity_times_mean_free_path_along_worst_axis_1e-16_ohm_m2": 15.4, "spin_polarisation_of_current_percent": 11}, "structure": {"cell": {"a": 2.774, "c": 26.977}, "sites": [["Ni", "3a", 0, 0, 0], ["Pt", "6c", 0, 0, 0.2583], ["Au", "3b", 0, 0, 0.5]], "relaxed_in": "r²SCAN", "starting_structure": "a calculated one from the Alexandria database"}, "ground_state": {"method": "r²SCAN", "program": "dft", "energy_above_hull_meV_per_atom": 27, "magnetic_order": "ferromagnetic"}, "notes_on_the_results": {"notes": ["The plasma frequency is 7.66 eV in the ab plane and 5.21 along c, with a root mean square of 6.94.", "The resistivity times λ is 6.35 × 10⁻¹⁶ Ω m² in the ab plane and 15.4 along c, with a harmonic mean of 7.90.", "The mean plasma frequency is 5.17 eV for the majority spin and 4.63 eV for the minority spin, which add in squares. In these sums the two spins have 0.20 and 0.32 states per eV and atom, with root-mean-square velocities of 8.67 and 6.24 × 10⁵ m/s. With one relaxation time, the current's spin polarisation is 11%, in favour of the majority spin."]}, "run_times": {"this_property": ["r²SCAN single point with band energies, 3 runs (4 atoms, 3,456 k-points, spin-polarised): from 14 s (bands at 338 k-points) to 18 s (bands at 140 k-points) on 16 vCPUs (AMD EPYC), summing to 49 s.", "BoltzTraP2, band interpolation and Boltzmann transport, 2 runs (4 atoms, 12 bands): 21 s (338 irreducible k-points) and 23 s (140 irreducible k-points) on 4 vCPUs (AMD EPYC).", "Together these used 16 vCPU-minutes."]}}